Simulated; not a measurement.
{"formula": "Rb2Cd2Se2S", "space_group": "C2/m", "property": "Bader charges", "method": {"name": "r²SCAN+rVV10, with Bader's analysis of the density", "program": "our DFT code", "known_error": "In our tests on over 100 crystals, our DFT code's and VASP's mean charges of an element differed by 0.01 e in the median, and by about 0.3 e at most, in perchlorates, where our DFT code's match a calculation with all the electrons."}, "notes": ["A Bader charge is not an oxidation state: in a salt it's usually smaller, and in an alloy it also counts how the atoms share the space.", "Our own script averages the atoms' charges, and gives any maximum of the density on a bond between two like atoms of a non-metal or metalloid to those atoms.", "The remaining notes are on the crystal's structure and ground state.", "The gap in r²SCAN+rVV10 is typically 20 to 30% too narrow, by our tests."], "structure": {"cell": {"a": 14.211, "b": 4.338, "c": 8.28, "beta": 122.76}, "sites": [["Rb", "4i", 0.4411, 0, 0.6689], ["Cd", "4i", 0.194, 0, 0.0801], ["Se", "4i", 0.1832, 0, 0.7352], ["S", "2a", 0, 0, 0]], "relaxed_in": "r²SCAN+rVV10", "starting_structure": "a calculated one from the Alexandria database"}, "values": {"mean_charges_e": {"Rb": 0.81, "Cd": 0.79, "Se": -1.01, "S": -1.18}, "mean_basin_volumes_Å3": {"Rb": 29.3, "Cd": 21.4, "Se": 40.1, "S": 33.1}}, "ground_state": {"method": "r²SCAN+rVV10", "program": "our DFT code", "energy_above_hull_meV_per_atom": 16, "magnetic_order": "none"}, "run_times": {"this_property": ["Our DFT code, r²SCAN+rVV10 single point with Bader charges (7 atoms, 200 k-points): 32 s on 4 vCPUs (Intel Xeon)."]}}